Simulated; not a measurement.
{"material": "monolayer SnSe₂ on Co(0001)", "family": "contacts to monolayer semiconductors", "design": {"channel": "SnSe2", "contact": "Co", "face": null}, "method": "r²SCAN+rVV10 with PAW at 420 eV and 0.1 eV of Gaussian smearing relaxes one sheet on a slab at least 6.5 Å thick, from a structure that the learned potential PET-MAD has chosen and relaxed. A metal's values are the mean of two thicknesses. The free sheet's band edges are HSE06's, with spin–orbit shifts from r²SCAN in VASP.", "check_against_measurements": {"summary": "Against published spectra of 18 monolayers on clean conductors (such as those of Bruix et al.), hole barriers were 0.20 eV off (root mean square, and 0.64 at worst), and the change from one channel to another 0.13 eV off, while three monolayer transistors' electron barriers (Xing et al. and Liu et al.) were 0.16 to 0.63 eV under the calculated ones. The change from one contact to another is much less sure: in those spectra it was 0.23 eV off, no better than predicting no change (0.20), and in devices, mostly of thicker flakes that were calculated as one sheet, it was 0.34 eV off against 0.42, a gain that rests on one laboratory's series, with only 5 of 14 large calculated changes measured at half their size or more. One more measured contact gave no result, as its relaxation didn't settle. A later comparison, with one spectrum each of MoSSe, WSSe, PtTe₂, phosphorene, arsenene and PbI₂ (such as that of Sakano et al.), was worse: their hole barriers were 0.38 eV off (0.73 for phosphorene), and a change of channel 0.41 eV, against 0.73 for predicting none. Beyond those, only the dichalcogenides of Mo and W, PtSe₂, InSe and GaSe were compared. The other properties, the metallic compounds and most of the other contacts weren't.", "properties": {"electron barrier": {"bar": "missed, with an error of 0.23 eV in a change of contact in spectra, against 0.20 for predicting no change, though it met the bar in devices and, over all the spectra, for a change of channel", "least_change_taken_as_resolved": "0.45 eV"}, "hole barrier": {"bar": "missed, with an error of 0.23 eV in a change of contact in spectra, against 0.20 for predicting no change, though it met the bar in devices and, over all the spectra, for a change of channel", "least_change_taken_as_resolved": "0.45 eV"}}, "failed": {"a barrier's change between two contacts, against spectra": "an error in a change of 0.23 eV, against a bar of 0.40 and 0.20 for predicting no change, though it beat that against devices"}}, "no_result": "The electrons did not reach self-consistency.", "run_times": ["starting structure from the learned potential PET-MAD, 2 runs (44 to 51 atoms): 54 to 58 s each on 16 vCPUs (AMD EPYC).", "r²SCAN+rVV10 relaxation in our DFT code (44 atoms): 1,121 s on 16 vCPUs (AMD EPYC).", "r²SCAN+rVV10 single point in our DFT code, 2 runs (44 to 51 atoms): 491 to 589 s each on 60 vCPUs (AMD EPYC).", "a step, with no result: 2,574 s on 16 vCPUs (Intel Xeon).", "r²SCAN+rVV10 relaxation in our DFT code (51 atoms): 630 s on 60 vCPUs (AMD EPYC).", "r²SCAN+rVV10 single points on the whole and its two parts in our DFT code (51 atoms): 342 s on 60 vCPUs (AMD EPYC)."]}